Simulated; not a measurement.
{"formula": "Sr2CrO4", "space_group": "I4/mmm", "property": "phonon spectrum", "method": {"name": "harmonic phonons by finite displacements in r²SCAN+U", "program": "Our DFT code for the forces and phonopy 4.13 for the interpolation, with our own scripts for the force constants and sums", "known_error": "In our tests of r²SCAN, 11 of 136 crystals with a measured structure had an imaginary mode, and in 7 crystals whose lowest mode was at 20i to 73i cm⁻¹, VASP's lay within 9 cm⁻¹ of it."}, "notes": ["Those differ slightly, which adds to the error of any difference between the runs, and can by itself fail a check.", "The force constants are from frozen waves at 5 distinct wavevectors, on a superlattice that is at least 7 Å across.", "Its magnetic state has less symmetry than its space group, as has any distortion that comes with it, which can split modes, and where it makes two kinds of one named point, the softer is listed.", "The zone's boundary is listed only where a wave doubles the cell.", "The dispersion's lines are in the reciprocal axes of the conventional cell, and run from Γ up to the wave that doubles the primitive cell. A point with * is interpolated, which is least sure for the lowest branches, and can make a real mode imaginary. On a superlattice under 10 Å across, a low mode with * can be off by half or more, as one was in our test of HfVGe. The moments make some equivalent directions unlike. Each line is only one of those, and its indices don't say which. Without the LO–TO splitting, its longitudinal modes may be too low at ζ = 0, and any interpolated point is less sure.", "A negative frequency is an imaginary one.", "Wavevectors q are in the reciprocal axes of the conventional cell.", "The remaining notes are on the crystal's structure and ground state.", "A real form can lie above another if it is made at high pressure or temperature. DFT can also misrank two forms, as r²SCAN puts rutile above anatase, and hcp Co above bcc.", "r²SCAN+U can choose the wrong magnetic order, or give one to a crystal that really has none."], "caution": "Some of these results are doubtful; see the notes after them.", "structure": {"cell": {"a": 3.838, "c": 12.405}, "sites": [["Sr", "4e", 0, 0, 0.3574], ["Cr", "2a", 0, 0, 0], ["O", "4c", 0, 0.5, 0], ["O", "4e", 0, 0, 0.1553]], "relaxed_in": "r²SCAN+U (U = 1 eV on Cr)", "starting_structure": "a calculated one from the Materials Project"}, "values": {"has_imaginary_modes": null, "most_imaginary_frequency_cm-1": null, "most_imaginary_at": null, "highest_frequency_cm-1": null, "optical_frequencies_at_gamma_cm-1": null, "frequencies_at_zone_boundary_cm-1": null, "dispersion_cm-1": null, "density_of_states": null, "mean_frequency_cm-1": null, "zero_point_energy_meV_per_atom": null, "vibrational_entropy_J_per_K_mol_atoms": null, "isochoric_heat_capacity_J_per_K_mol_atoms": null}, "ground_state": {"method": "r²SCAN+U", "program": "our DFT code", "energy_above_hull_meV_per_atom": 8, "magnetic_order": "antiferromagnetic"}, "notes_on_the_results": {"notes": ["No Born charges could be had, so the LO–TO splitting is left out near Γ, and the top of each band of modes may be too low. So may the highest frequency, and any gap between the bands may be too wide or not be real.", "There are imaginary modes at 1 of the 5 wavevectors that were calculated. The lowest calculated mode is 1041i cm⁻¹ at q = (1/2, 0, 1/2). It has 87% of its kinetic energy on O and 13% on Sr. O moves furthest. So the crystal, as calculated, would distort at 0 K. But the noise in the force constants is put at 18.64 eV/Å², far above the usual. With a Hubbard U that can mean that the slightest shifts rearrange the electrons, so that the forces aren't proportional to them. The size of that frequency then means little.", "The sums over the modes don't count as values, since they need every mode to be real. With every imaginary mode, which is 9.1% of all, taken as a real one of the same size, the sums over the zone give a mean frequency of 334 cm⁻¹, a zero-point energy of 62.2 meV per atom, and at 298 K an entropy of 20.6 and a heat capacity of 19.7 J/(K·mol of atoms).", "With a Hubbard U, so large an imaginary mode, beside unusually noisy force constants, probably means that the electrons' calculated state is itself unstable, or nearly so, to an order of charges or orbitals that its cell or symmetry leaves out. It then doesn't show that the real crystal distorts. So none of its frequencies counts as a value.", "The forces are those of its calculated antiferromagnetic order at 0 K.", "Its d or f orbitals are ordered, and how its modes split depends on which of their states the search found.", "The remaining notes are on the crystal's structure and ground state.", "The crystal lies 8 meV per atom above another structure of this formula, a measured one (COD 1539958) in space group Pna2_1.", "In our tests on oxides of tetravalent or pentavalent Cr, so narrow a gap in r²SCAN with a U was typically a quarter of HSE06's. So it may be several times too narrow, though the only one that we could set against measurement was too wide."]}, "run_times": {"this_property": ["Our DFT code, r²SCAN+U single point, 34 runs (spin-polarised): from 12 s (14 atoms, 288 k-points) to 7.2 min (28 atoms, 144 k-points) on 16 vCPUs (AMD EPYC), summing to 77 min.", "Our DFT code, r²SCAN+U single point, 2 runs (28 atoms, 144 k-points, spin-polarised): 33 min to 1.8 h each on 16 vCPUs (AMD EPYC).", "Our DFT code, PBEsol+U single point, 6 runs (14 atoms, spin-polarised): from 8 s to 18 s (both of those: 75 k-points) on 4 vCPUs (AMD EPYC), summing to 71 s.", "Our DFT code, PBEsol+U single point (14 atoms, 256 k-points, spin-polarised): 13 s on 16 vCPUs (AMD EPYC).", "Our DFT code, PBEsol+U search for the lowest filling of the orbitals, 3 runs (14 atoms, 3×3×3 k-mesh, spin-polarised, light settings): 8 s to 2.5 min each on 4 vCPUs (AMD EPYC), summing to 3.2 min.", "Our DFT code, PBEsol+U relaxation, 4 runs (14 atoms, spin-polarised): from 10 s (120 k-points, 2 steps) to 16 s (120 k-points, 6 steps) on 16 vCPUs (AMD EPYC), summing to 55 s.", "Our DFT code, PBEsol+U single point with band energies, 2 runs (14 atoms, 200 k-points, spin-polarised): 22 s (bands at 200 k-points) and 29 s (bands at 58 k-points) on 16 vCPUs (AMD EPYC).", "Our DFT code, PBEsol+U DFPT permittivity and Born charges with their ground state (14 atoms, 200 k-points, 800-point k-mesh for the field's response in a reduced basis, 1,120-point k-mesh for the sum of the electric susceptibility, spin-polarised): 7.4 min on 16 vCPUs (AMD EPYC).", "phonopy, phonon spectrum and thermal properties from given force constants (7 atoms): 1 s on 4 vCPUs (Intel Xeon).", "phonopy, phonon density of states from given force constants (7 atoms): 1 s on 4 vCPUs (Intel Xeon).", "phonopy, phonon dispersion from given force constants (7 atoms): 2 s on 4 vCPUs (AMD EPYC).", "Together these used 61 vCPU-hours."]}}